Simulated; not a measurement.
{"formula": "MgCdSe2", "space_group": "P-4m2", "property": "Raman spectrum", "method": {"name": "harmonic modes at Γ, from force constants by displacements in r²SCAN+rVV10, and Born charges and Raman tensors by perturbation theory in r²SCAN, with Placzek's formula for a powder's areas at 532 nm and 300 K, off resonance", "program": "The DFT code, with our own scripts for the modes, their symmetries and their areas", "known_error": "In our tests on 40 insulators, half of 110 measured Raman lines were met within 1.4%, and nine in ten within 7%; the line of largest area was the one that is measured strongest in 8 of 10 crystals (whose spectra we took from memory), and no efficiency was set against a measured one."}, "notes": ["Strongest means of largest area. Widths aren't calculated, and a narrow line may stand taller.", "Only a few kinds of bond are examined in naming a mode's motion, so it may also stretch others.", "The remaining notes are on the crystal's structure and ground state.", "The gap in r²SCAN+rVV10 is typically 20 to 30% too narrow, by our tests."], "caution": "Some of these results are doubtful; see the notes after them.", "values": {"lines_allowed_by_symmetry": 6, "strongest_line_cm-1": 59, "strongest_line_percent_of_area": 88, "strongest_line_efficiency_1e-9_per_cm_per_sr": 520, "total_efficiency_1e-9_per_cm_per_sr": 590, "lines": [{"frequency_cm-1": 59, "symmetry": "E", "area_percent_of_strongest": 100, "kinetic_energy_and_motion": "Se 54%, Cd 30%, Mg 16%"}, {"frequency_cm-1": 162, "symmetry": "B2", "area_percent_of_strongest": "<1", "kinetic_energy_and_motion": "Cd 61%, Se 38%; stretches Cd–Se"}, {"frequency_cm-1": 174, "symmetry": "A1", "area_percent_of_strongest": 11, "kinetic_energy_and_motion": "Se 100%"}, {"frequency_cm-1": 175, "symmetry": "E", "area_percent_of_strongest": 1, "kinetic_energy_and_motion": "Se 68%, Cd 32%; stretches Cd–Se"}, {"frequency_cm-1": 280, "symmetry": "E", "area_percent_of_strongest": "<1", "kinetic_energy_and_motion": "Mg 76%, Se 24%; stretches Mg–Se"}, {"frequency_cm-1": 287, "symmetry": "B2", "area_percent_of_strongest": "<1", "kinetic_energy_and_motion": "Mg 90%; stretches Mg–Se"}], "optical_modes_by_where_symmetry_allows_them": {"Raman": "A1", "Raman and infrared": "2B2 + 3E"}, "mean_electronic_permittivity": 5.18}, "structure": {"cell": {"a": 4.263, "c": 5.982}, "sites": [["Mg", "1a", 0, 0, 0], ["Cd", "1c", 0.5, 0.5, 0.5], ["Se", "2g", 0, 0.5, 0.2389]], "relaxed_in": "r²SCAN+rVV10", "starting_structure": "a calculated one, made by putting other elements into a structure from the Materials Project or the Crystallography Open Database and relaxing it with the learned potential PET-OMat"}, "ground_state": {"method": "r²SCAN+rVV10", "program": "dft", "energy_above_hull_meV_per_atom": 14, "magnetic_order": "none"}, "notes_on_the_results": {"notes": ["With a least direct gap of only 2.04 eV in r²SCAN+rVV10, the Raman strengths are rough, and in our test a gap of 1.2 eV gave ZnO the wrong strongest line. They grow fast as a gap narrows, so any error in the gap shows in them, and a laser of 2.33 eV that is near the real gap, or above it, gives other strengths, by resonance.", "Polar modes are given at their transverse frequencies, with only the Raman area that is scattered within about 15 cm⁻¹ of those. Their longitudinal and oblique waves scatter at other frequencies, up to 322 cm⁻¹, and are left out of the lines, the total and the shares.", "A separate calculation of its harmonic spectrum, by frozen waves, found no imaginary mode at its own wavevectors."]}, "run_times": {"this_property": ["r²SCAN+rVV10 finite-difference Γ-point phonons with their ground state (4 atoms, 150 k-points): 44 s on 4 vCPUs (AMD EPYC).", "r²SCAN DFPT permittivity and Born charges with their ground state (4 atoms, 150 k-points, further k-points of its own for the field's response): 29 s on 4 vCPUs (AMD EPYC).", "r²SCAN DFPT Raman tensors and χ⁽²⁾ with their ground state (4 atoms, 144 k-points, 800-point k-mesh for the density and further k-points of its own for the field's response): 46 s on 16 vCPUs (AMD EPYC).", "Together these used 17 vCPU-minutes."]}}